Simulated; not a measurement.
{"formula": "Mg2VSbO6", "space_group": "R3", "property": "phonon spectrum", "method": {"name": "harmonic phonons by finite displacements in r²SCAN", "program": "The DFT code for the forces and phonopy 4.13 for the interpolation, with our own scripts for the force constants and sums", "known_error": "In our tests of r²SCAN on magnetic insulators, mostly with a U, the highest optical frequency at Γ, without any longitudinal shift, was typically 1% from the measured one and at worst 35% (17 crystals), and the entropy, which lacks the spins' part, up to 22% too low (4)."}, "notes": ["The force constants are from frozen waves at 8 distinct wavevectors, on a superlattice that is at least 10 Å across.", "Its magnetic state has less symmetry than its space group, as has any distortion that comes with it, which can split modes, and where it makes two kinds of one named point, the softer is listed.", "The LO–TO splitting is from Born charges and ε∞ found by perturbation theory with PBEsol+U, on the crystal as relaxed in PBEsol+U, with a U of 2.4 eV on V, so the longitudinal modes and the highest frequency are less sure than the rest.", "The optical frequencies at Γ are without the shift of the longitudinal modes.", "The sums over the modes are given whether or not the crystal survives to each temperature, and leave out anharmonicity, thermal expansion and the spins' part.", "An instability between the calculated wavevectors could be missed, as could a weak one to a uniform strain.", "The Debye temperature is that of a Debye spectrum with the same mean frequency, and can lie far from the usual one, which rests on the sound waves.", "The dispersion's lines are in the reciprocal axes of the conventional cell, and run from Γ up to the wave that doubles the primitive cell. A point with * is interpolated, which is least sure for the lowest branches, and can make a real mode imaginary. At ζ = 0 the longitudinal modes have their shift for that direction. The moments make some equivalent directions unlike. Each line is only one of those, and its indices don't say which.", "Wavevectors q are in the reciprocal axes of the conventional cell.", "The values leave out spin–orbit coupling.", "The remaining notes are on the crystal's structure and ground state.", "r²SCAN can choose the wrong magnetic order, or give one to a crystal that really has none."], "caution": "The crystal's structure or ground state is in some doubt; see the notes after the results.", "structure": {"cell": {"a": 5.144, "c": 13.796}, "sites": [["Mg", "3a", 0, 0, 0], ["Mg", "3a", 0, 0, 0.4993], ["V", "3a", 0, 0, 0.209], ["Sb", "3a", 0, 0, 0.7066], ["O", "9b", 0.0401, 0.3523, 0.7761], ["O", "9b", 0.0418, 0.6838, 0.278]], "relaxed_in": "r²SCAN", "starting_structure": "a calculated one from the Alexandria database"}, "values": {"has_imaginary_modes": false, "highest_frequency_cm-1": 726, "optical_frequencies_at_gamma_cm-1": [222, 261, 262, 276, 276, 298, 298, 298, 305, 331, 332, 389, 389, 393, 420, 420, 430, 461, 490, 490, 528, 529, 529, 591, 643, 643, 689], "highest_longitudinal_frequency_at_gamma_cm-1": 726, "frequencies_at_zone_boundary_cm-1": {"q = (0, 0, 3/2)": [126, 126, 185, 188, 188, 224, 283, 284, 284, 318, 319, 322, 361, 362, 381, 381, 394, 435, 437, 438, 480, 480, 511, 547, 557, 558, 618, 619, 696, 722], "q = (0, 1/2, 1)": [133, 144, 178, 205, 210, 243, 259, 275, 281, 289, 307, 318, 330, 353, 357, 372, 417, 431, 444, 455, 485, 502, 514, 530, 571, 590, 610, 637, 688, 709], "q = (1/2, 0, 1/2)": [135, 142, 168, 182, 196, 229, 271, 285, 301, 313, 320, 329, 340, 352, 363, 380, 385, 413, 430, 448, 481, 499, 517, 523, 558, 580, 603, 632, 701, 718]}, "dispersion_cm-1": {"(ζ, 0, 0)": {"ζ = 0": [0, 0, 0, 222, 261, 275, 276, 286, 298, 299, 305, 309, 331, 334, 389, 393, 394, 420, 430, 445, 461, 490, 522, 528, 529, 591, 604, 643, 689, 726], "ζ = 3/4*": [118, 125, 171, 205, 210, 230, 267, 280, 288, 303, 318, 330, 339, 351, 375, 388, 394, 412, 442, 467, 480, 495, 515, 526, 549, 574, 612, 630, 695, 717], "ζ = 3/2": [133, 144, 178, 205, 210, 243, 259, 275, 281, 289, 307, 318, 330, 353, 357, 372, 417, 431, 444, 455, 485, 502, 514, 530, 571, 590, 610, 637, 688, 709]}, "(ζ, ζ, 0)": {"ζ = 0": [0, 0, 0, 222, 261, 275, 276, 286, 298, 299, 305, 309, 331, 334, 389, 393, 394, 420, 430, 445, 461, 490, 522, 528, 529, 591, 604, 643, 689, 726], "ζ = 1/3*": [139, 153, 165, 184, 206, 227, 262, 278, 286, 304, 321, 326, 346, 356, 368, 373, 394, 418, 429, 463, 482, 491, 514, 526, 575, 583, 607, 635, 694, 711], "ζ = 1/2": [133, 144, 178, 205, 210, 243, 259, 275, 281, 289, 306, 318, 330, 353, 357, 372, 416, 431, 444, 455, 485, 502, 514, 530, 571, 590, 610, 637, 687, 707]}, "(0, 0, ζ)": {"ζ = 0": [0, 0, 0, 223, 261, 262, 276, 276, 298, 298, 299, 331, 332, 384, 389, 389, 401, 420, 420, 437, 489, 490, 490, 529, 529, 543, 643, 643, 687, 717], "ζ = 3/4*": [78, 80, 134, 218, 223, 228, 270, 276, 285, 317, 324, 332, 353, 359, 378, 394, 396, 419, 441, 447, 473, 492, 500, 538, 541, 545, 632, 634, 692, 720], "ζ = 3/2": [126, 126, 185, 188, 188, 224, 283, 284, 284, 318, 319, 322, 361, 362, 381, 381, 394, 435, 437, 438, 480, 480, 511, 547, 557, 558, 618, 619, 696, 722]}}, "density_of_states": {"bin_width_cm-1": 40, "percent_of_modes": [0, 1, 2, 5, 5, 7, 6, 12, 10, 8, 8, 6, 8, 5, 5, 7, 0, 6, 1]}, "mean_frequency_cm-1": 393, "mean_frequency_by_element_cm-1": {"Mg": 331, "V": 292, "Sb": 241, "O": 456}, "debye_temperature_of_the_mean_frequency_K": 754, "widest_gap_cm-1": 44, "branch_groups": [{"branches": 28, "range_cm-1": [0, 643], "kinetic_energy_percent": {"O": 58, "Mg": 21, "V": 11, "Sb": 11}}, {"branches": 2, "range_cm-1": [687, 726], "kinetic_energy_percent": {"O": 91}}], "zero_point_energy_meV_per_atom": 73.1, "vibrational_free_energy_meV_per_atom": {"50 K": 73, "100 K": 72, "200 K": 67, "298 K": 54, "600 K": -18, "1000 K": -169}, "vibrational_entropy_J_per_K_mol_atoms": {"50 K": 0.4, "100 K": 2.4, "200 K": 8.8, "298 K": 15.3, "600 K": 30.0, "1000 K": 42.1}, "isochoric_heat_capacity_J_per_K_mol_atoms": {"50 K": 1.1, "100 K": 5.3, "200 K": 13.7, "298 K": 18.4, "600 K": 22.9, "1000 K": 24.2}, "isochoric_specific_heat_at_298_K_J_per_g_K": 0.579, "mean_on_site_force_constant_N_per_m": {"Mg": 174, "V": 296, "Sb": 572, "O": 217}, "rms_displacement_along_one_axis_at_298_K_Å": {"Mg": 0.071, "V": 0.057, "Sb": 0.051, "O": 0.07}, "rms_displacement_along_one_axis_at_0_K_Å": {"Mg": 0.049, "V": 0.037, "Sb": 0.028, "O": 0.052}, "rms_displacement_by_axis_at_298_K_Å": {"Mg": {"c": 0.075, "perpendicular to c": 0.068}, "V": {"c": 0.059, "perpendicular to c": 0.056}, "Sb": {"c": 0.052, "perpendicular to c": 0.051}, "O": {"c": 0.073, "perpendicular to c": 0.068}}}, "ground_state": {"method": "r²SCAN", "program": "dft", "energy_above_hull_meV_per_atom": 85, "magnetic_order": "antiferromagnetic"}, "notes_on_the_results": {"notes": ["The zone's boundary is listed only where a wave doubles the cell. The softest mode there has 54% of its kinetic energy on Sb, 30% on O and 16% on Mg, and moves the atoms mostly perpendicular to c.", "The forces are those of its calculated antiferromagnetic order at 0 K.", "The remaining notes are on the crystal's structure and ground state.", "Without a U, the gap in r²SCAN of a compound with moments on an open d shell can be several times too narrow."]}, "run_times": {"this_property": ["r²SCAN single point, 280 runs (spin-polarised): from 21 s (20 atoms, 256 k-points) to 4.4 min (40 atoms, 128 k-points) on 16 vCPUs, summing to 6.5 h.", "PBEsol+U single point, 4 runs (20 atoms, spin-polarised): from 10 s (24 k-points, light settings) to 31 s (54 k-points) on 4 vCPUs (Intel Xeon), summing to 80 s.", "PBEsol+U single point (20 atoms, 192 k-points, spin-polarised): 19 s on 16 vCPUs (AMD EPYC).", "PBEsol+U search for the lowest filling of the orbitals, 2 runs (20 atoms, 12 k-points, spin-polarised, light settings): 9 to 34 s each on 4 vCPUs (Intel Xeon).", "PBEsol+U relaxation (20 atoms, 54 k-points, spin-polarised, 6 steps): 15 s on 16 vCPUs (AMD EPYC).", "PBEsol+U single point with band energies, 2 runs (20 atoms, 192 k-points, spin-polarised): 22 s (bands at 22 k-points) and 36 s (bands at 133 k-points) on 16 vCPUs (AMD EPYC).", "PBEsol+U DFPT permittivity and Born charges with their ground state (20 atoms, 72 k-points, further k-points of its own for the field's response, spin-polarised): 51 s on 16 vCPUs (AMD EPYC).", "phonopy, phonon spectrum and thermal properties from given force constants (10 atoms): 8 s on 4 vCPUs (AMD EPYC).", "phonopy, phonon density of states from given force constants (10 atoms): 5 s on 4 vCPUs (AMD EPYC).", "phonopy, phonon dispersion from given force constants (10 atoms): 2 s on 4 vCPUs (AMD EPYC).", "Together these used 105 vCPU-hours."]}}